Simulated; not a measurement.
{"material": "RhAs on GaN(0001)", "family": "contacts to nitride semiconductors", "design": {"semiconductor": "GaN", "face": "(0001)", "contact": "RhAs"}, "name": "RhAs on GaN(0001)", "semiconductor": "GaN", "semiconductor_face": "(0001)", "contact": "RhAs", "contact_structure": "relaxed from COD 9017395", "contact_space_group": "Pnma", "spin": "none, so any magnetic order is left out", "terminating_element": null, "segregated_element": null, "method": "Periodic cells of alternating semiconductor and contact, each with two interfaces and its own orientation of the contact, which takes the strain. The learned potential PET-MAD chose each cell's endings and arrangement. Our DFT code then relaxed all but the semiconductor's middle in r²SCAN (PAW, 480 eV). A barrier joins r²SCAN's Fermi level to the bulk's HSE06 band edges through the electrostatic potential in that middle, with spin–orbit coupling in the valence edge. It is the named face's, and the interface energy is the mean of that face's and the opposite one's. The interface energy is against the bulk semiconductor and the strained contact, whose strain energy is the learned potential's, at the chemical potentials given, which are in the middle of any range that is left free, and against the pure element for any added atoms. That with no reservoir has each cell at the potentials that favour it least, of those that the two crystals allow. A relaxation has settled once its forces are under 0.12 eV/Å and the next step promises under 0.03 eV, or once they are under 0.35 eV/Å and two steps have gained under 0.03 eV.", "check_against_measurements": {"summary": "This method failed its comparison with measurements on such contacts. Against published electron barriers of 13 contacts on GaN and AlN, it was 1.16 eV off (root mean square), though studies of n-type and p-type layers differ by more than that among themselves. Within one study, the difference between two contacts was 1.00 eV off, which is worse than the 0.42 eV of predicting none. AlGaN₂, BN, most compounds and interface energies are unchecked. That comparison came before the search was made to favour stoichiometric faces, and a rerun of most of its cases was still worse than predicting none. The calculated gaps of GaN and AlN are 3.15 and 5.61 eV, against a measured 3.43 (Liu et al., MRS Proceedings) and 6.02 (Physical Review B 82, 075208, 2010). So these values are this method's, and aren't known to be a real contact's.", "properties": {}}, "notes": ["with one cell, the barrier is that of the arrangement found, and another search could give a different one", "on this polar face the barrier is rough, as the potential's slope in the semiconductor's middle is followed in a straight line to the face", "arsenic's chemical potential is against its layers as r²SCAN relaxed them, which lie much further apart than in grey arsenic", "every interface is clean and at 0 K; the search lets the outer 3 to 4 Å of each crystal mix, which for a reactive metal can take up most or all of the contact, as that may be only 11 Å thick", "the search is short and can miss the lowest arrangement, and the barriers have no image lowering or band bending", "the k-mesh is shifted to leave out the zone's centre, so states at a band's very edge aren't sampled; a negative barrier means that the Fermi level lies in the band, and its size is rough", "VASP supplied the band edges' small steps from the k-mesh to the true extrema, and the spin–orbit shift", "in choosing the cells, any more or less N than a stoichiometric face has was priced at whichever end of the semiconductor's range of chemical potentials favours it least", "the search could add or remove outer atoms, so the element that meets the contact needn't be the one that usually ends this face"], "electron_barrier_eV": 1.22, "hole_barrier_eV": 1.93, "hse06_band_gap_eV": 3.15, "interface_energy_J_per_m2": 1.16, "interface_energy_with_no_reservoir_J_per_m2": 1.16, "values_are": "means over the cells", "cells_without_a_result": 0, "barrier_standard_error_eV": 0.27, "barrier_standard_error_is": "from the 0.27 eV by which such a contact's cells usually scatter", "chemical_potentials_against_the_elements_eV": {"Ga": -0.65, "N": -0.65, "Rh": -0.52, "As": -0.52}, "cells": [{"contact_face": "(010)", "contact_strains_percent": [4.7, -2.7], "area_angstrom2": 35.2, "formula": "As16Ga36N36Rh16", "electron_barrier_eV": 1.22, "hole_barrier_eV": 1.93, "interface_energy_J_per_m2": 1.16, "rough_electron_barrier_at_the_opposite_face_eV": 0.88, "k_mesh": [6, 4, 1], "largest_force_eV_per_angstrom": 0.082, "relaxation_settled": true, "thickest_mixed_layer_angstrom": 0.0, "contact_atoms": 32, "contact_atoms_over_3.6_angstrom_from_the_semiconductors": 24, "structure_from_the_learned_potential": {"lattice_angstrom": [[0.0, 5.523, 0.0], [-6.377, 0.0, 0.0], [-1.599, 0.479, 38.09]], "species": ["As", "As", "Rh", "Rh", "Rh", "Rh", "As", "As", "N", "N", "N", "N", "Ga", "Ga", "Ga", "Ga", "N", "N", "N", "N", "Ga", "Ga", "Ga", "Ga", "N", "N", "N", "N", "Ga", "Ga", "Ga", "Ga", "N", "N", "N", "N", "Ga", "Ga", "Ga", "Ga", "N", "N", "N", "N", "Ga", "Ga", "Ga", "Ga", "N", "N", "N", "N", "Ga", "Ga", "Ga", "Ga", "N", "N", "N", "N", "Ga", "Ga", "Ga", "Ga", "N", "N", "N", "N", "Ga", "Ga", "Ga", "Ga", "N", "N", "N", "N", "Ga", "Ga", "Ga", "Ga", "As", "As", "Rh", "Rh", "Rh", "Rh", "As", "As", "Rh", "As", "As", "Rh", "As", "Rh", "As", "Rh", "Rh", "As", "As", "Rh", "As", "Rh", "As", "Rh"], "cartesian_positions_angstrom": [[-6.057, 4.6, -14.372], [-1.904, 1.845, -14.367], [-4.205, 0.785, -14.213], [-3.752, 3.547, -14.206], [-0.479, 0.622, -12.766], [-1.097, 3.383, -12.761], [-5.216, 2.462, -12.56], [-2.74, 5.224, -12.562], [-4.788, 2.718, -10.714], [-3.172, 5.48, -10.716], [-1.563, 2.8, -10.661], [-0.022, 0.04, -10.664], [-3.136, 1.858, -10.117], [-4.824, 4.621, -10.119], [-0.041, 1.828, -9.98], [-1.542, 4.589, -9.981], [-3.186, 1.836, -8.152], [-4.779, 4.598, -8.153], [-6.372, 1.846, -8.056], [-1.593, 4.608, -8.056], [-3.198, 0.006, -7.466], [-4.767, 2.767, -7.466], [-6.362, 5.519, -7.442], [-1.603, 2.758, -7.442], [-3.193, 0.004, -5.52], [-4.776, 2.765, -5.52], [0.007, -0.003, -5.503], [-1.598, 2.758, -5.503], [-4.778, 4.602, -4.86], [0.005, 1.843, -4.867], [-1.595, 4.604, -4.867], [-3.189, 1.84, -4.86], [-4.783, 4.602, -2.917], [0.0, 1.841, -2.917], [-1.594, 4.602, -2.917], [-3.188, 1.841, -2.917], [-3.188, 0.0, -2.277], [-4.783, 2.761, -2.277], [0.0, 0.0, -2.277], [-1.594, 2.761, -2.277], [-3.188, 0.0, -0.32], [-4.783, 2.761, -0.32], [0.0, 0.0, -0.32], [-1.594, 2.761, -0.32], [-4.783, 4.602, 0.32], [0.0, 1.841, 0.32], [-1.594, 4.602, 0.32], [-3.188, 1.841, 0.32], [-4.783, 4.602, 2.277], [0.0, 1.841, 2.277], [-1.594, 4.602, 2.277], [-3.188, 1.841, 2.277], [-3.188, 0.0, 2.917], [-4.783, 2.761, 2.917], [0.0, 0.0, 2.917], [-1.594, 2.761, 2.917], [-3.189, 0.001, 4.876], [-4.78, 2.758, 4.875], [-0.005, -0.003, 4.874], [-1.596, 2.762, 4.876], [-4.784, 4.602, 5.496], [-0.001, 1.841, 5.496], [-1.598, 4.601, 5.512], [-3.186, 1.84, 5.512], [-4.788, 4.603, 7.45], [-6.377, 1.841, 7.45], [-3.183, 1.838, 7.483], [-1.604, 4.599, 7.483], [-4.792, 2.768, 8.081], [-6.373, 0.007, 8.082], [-1.578, 2.754, 8.1], [-3.21, 5.515, 8.1], [-4.788, 2.767, 10.019], [-0.006, 0.006, 10.021], [-3.234, 5.516, 10.093], [-1.558, 2.753, 10.094], [-3.188, 1.857, 10.621], [-1.606, 4.617, 10.622], [-4.84, 4.581, 10.791], [-6.328, 1.82, 10.793], [-1.166, 5.083, 13.007], [-3.618, 2.322, 13.008], [-5.289, 4.078, 13.269], [-5.87, 1.318, 13.269], [-2.14, 1.176, 14.754], [-2.645, 3.936, 14.761], [-0.361, 2.869, 14.823], [-4.426, 0.107, 14.824], [-5.918, 1.181, 16.534], [-3.438, 2.313, 16.592], [-1.348, 5.076, 16.592], [-5.243, 3.943, 16.54], [-4.538, 0.105, 18.374], [-2.043, 1.245, 18.386], [-0.247, 2.867, 18.376], [-2.738, 4.007, 18.389], [-5.923, 1.169, 20.175], [-3.43, 2.31, 20.188], [-1.353, 5.075, 20.186], [-5.238, 3.931, 20.18], [-4.556, 0.115, 21.984], [-2.015, 1.248, 22.02], [-0.224, 2.874, 21.986], [-2.765, 4.01, 22.011]]}, "structure_relaxed_in_r2scan": {"lattice_angstrom": [[0.0, 5.523, 0.0], [-6.377, 0.0, 0.0], [-1.596, 0.457, 38.1]], "species": ["As", "As", "Rh", "Rh", "Rh", "Rh", "As", "As", "N", "N", "N", "N", "Ga", "Ga", "Ga", "Ga", "N", "N", "N", "N", "Ga", "Ga", "Ga", "Ga", "N", "N", "N", "N", "Ga", "Ga", "Ga", "Ga", "N", "N", "N", "N", "Ga", "Ga", "Ga", "Ga", "N", "N", "N", "N", "Ga", "Ga", "Ga", "Ga", "N", "N", "N", "N", "Ga", "Ga", "Ga", "Ga", "N", "N", "N", "N", "Ga", "Ga", "Ga", "Ga", "N", "N", "N", "N", "Ga", "Ga", "Ga", "Ga", "N", "N", "N", "N", "Ga", "Ga", "Ga", "Ga", "As", "As", "Rh", "Rh", "Rh", "Rh", "As", "As", "Rh", "As", "As", "Rh", "As", "Rh", "As", "Rh", "Rh", "As", "As", "Rh", "As", "Rh", "As", "Rh"], "cartesian_positions_angstrom": [[-6.154, 4.675, -14.397], [-1.817, 1.916, -14.397], [-4.286, 0.761, -14.227], [-3.684, 3.522, -14.227], [-0.555, 0.708, -12.743], [-1.038, 3.469, -12.742], [-5.203, 2.491, -12.587], [-2.766, 5.252, -12.588], [-4.79, 2.715, -10.73], [-3.181, 5.477, -10.731], [-1.564, 2.797, -10.646], [-0.03, 0.036, -10.647], [-3.136, 1.856, -10.13], [-4.834, 4.618, -10.13], [-0.041, 1.827, -9.989], [-1.553, 4.589, -9.989], [-3.191, 1.832, -8.151], [-4.78, 4.594, -8.151], [-6.371, 1.847, -8.051], [-1.599, 4.608, -8.051], [-3.202, 0.003, -7.47], [-4.768, 2.765, -7.47], [-6.365, 5.516, -7.454], [-1.606, 2.755, -7.454], [-3.195, 0.004, -5.516], [-4.776, 2.765, -5.516], [0.006, -0.004, -5.503], [-1.6, 2.758, -5.503], [-4.78, 4.602, -4.865], [0.003, 1.843, -4.874], [-1.597, 4.604, -4.874], [-3.191, 1.841, -4.865], [-4.783, 4.602, -2.917], [0.0, 1.841, -2.917], [-1.594, 4.602, -2.917], [-3.188, 1.841, -2.917], [-3.188, 0.0, -2.277], [-4.783, 2.761, -2.277], [0.0, 0.0, -2.277], [-1.594, 2.761, -2.277], [-3.188, 0.0, -0.32], [-4.783, 2.761, -0.32], [0.0, 0.0, -0.32], [-1.594, 2.761, -0.32], [-4.783, 4.602, 0.32], [0.0, 1.841, 0.32], [-1.594, 4.602, 0.32], [-3.188, 1.841, 0.32], [-4.783, 4.602, 2.277], [0.0, 1.841, 2.277], [-1.594, 4.602, 2.277], [-3.188, 1.841, 2.277], [-3.188, 0.0, 2.917], [-4.783, 2.761, 2.917], [0.0, 0.0, 2.917], [-1.594, 2.761, 2.917], [-3.187, 0.002, 4.871], [-4.779, 2.758, 4.87], [-0.004, -0.003, 4.87], [-1.596, 2.763, 4.871], [-4.782, 4.603, 5.499], [-0.001, 1.841, 5.499], [-1.598, 4.601, 5.517], [-3.185, 1.84, 5.517], [-4.786, 4.6, 7.445], [-6.374, 1.839, 7.444], [-3.181, 1.835, 7.478], [-1.602, 4.597, 7.478], [-4.791, 2.765, 8.09], [-6.369, 0.004, 8.09], [-1.574, 2.749, 8.11], [-3.209, 5.51, 8.11], [-4.785, 2.769, 10.02], [0.002, 0.008, 10.02], [-3.23, 5.512, 10.088], [-1.553, 2.75, 10.088], [-3.185, 1.856, 10.628], [-1.599, 4.617, 10.628], [-4.84, 4.585, 10.806], [-6.321, 1.823, 10.806], [-1.161, 5.044, 12.994], [-3.625, 2.283, 12.994], [-5.262, 4.055, 13.277], [-5.901, 1.294, 13.277], [-2.128, 1.179, 14.725], [-2.658, 3.94, 14.724], [-0.382, 2.898, 14.805], [-4.405, 0.136, 14.805], [-5.95, 1.187, 16.515], [-3.421, 2.313, 16.587], [-1.366, 5.074, 16.587], [-5.214, 3.948, 16.515], [-4.568, 0.121, 18.332], [-2.008, 1.301, 18.386], [-0.219, 2.882, 18.332], [-2.779, 4.063, 18.386], [-5.914, 1.214, 20.176], [-3.464, 2.325, 20.129], [-1.323, 5.087, 20.128], [-5.25, 3.975, 20.176], [-4.548, 0.136, 21.981], [-2.028, 1.257, 21.88], [-0.238, 2.897, 21.981], [-2.759, 4.018, 21.876]]}}], "run_times": ["structure search with the learned potential PET-MAD, 2 runs (104 to 216 atoms): 600 to 1,326 s each on 16 vCPUs (AMD EPYC).", "r²SCAN relaxation in our DFT code (104 atoms): 138 s on 16 vCPUs (AMD EPYC).", "r²SCAN single point in our DFT code (104 atoms): 383 s on 16 vCPUs (Intel Xeon)."]}